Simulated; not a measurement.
{"formula": "CdV2O6", "space_group": "C2/m", "property": "band gap under pressure", "method": {"name": "r²SCAN, from cells of slightly less and more volume with the shape and atoms relaxed, at 0 K", "program": "dft", "known_error": "In our tests of r²SCAN on nine mostly stiff crystals without moments, the gap's dE/d ln V was on average 1.0 eV from the measured one and its dE/dP 7 meV per GPa, though a soft crystal's error per GPa can be many times that."}, "notes": ["The remaining notes are on the crystal's structure and ground state.", "In our tests on thirteen oxides of pentavalent V, the gap in r²SCAN was from 13% narrower than the measured one to 30% wider, and more often wider."], "caution": "Some of these results are doubtful; see the notes after them.", "values": {"gap_slope_with_pressure_meV_per_GPa": null, "gap_slope_with_log_volume_eV": null, "least_direct_gap_slope_with_log_volume_eV": null, "hydrostatic_bulk_modulus_GPa": 70.1}, "structure": {"cell": {"a": 9.403, "b": 3.538, "c": 6.979, "beta": 112.48}, "sites": [["Cd", "2a", 0, 0, 0], ["V", "4i", 0.1863, 0, 0.6398], ["O", "4i", 0.0298, 0, 0.6976], ["O", "4i", 0.3051, 0, 0.4361], ["O", "4i", 0.3338, 0, 0.8706]], "relaxed_in": "r²SCAN", "starting_structure": "a measured one from the Crystallography Open Database"}, "ground_state": {"method": "r²SCAN", "program": "dft", "energy_above_hull_meV_per_atom": 0, "band_gap_eV": 2.57, "magnetic_order": "none"}, "notes_on_the_results": {"notes": ["With 2% less and more volume (steps of 0.02 in ln V), and the shape and atoms relaxed, the pressure changes by +1.81 and −1.00 GPa, which is a bulk modulus of 70.1 GPa. Each 1% of volume changes a by 0.30%, b by 0.06% and c by 0.40%, and the angles too.", "The r²SCAN gap changes by −55 meV when squeezed and by +65 meV when stretched. Those make no single slope. The squeezed side alone gives a dE/d ln V of 2.75 eV and the stretched side 3.25, and neither counts as a result.", "The least direct gap changes by −51 meV when squeezed and by +60 meV when stretched. Those make no single slope. The squeezed side alone gives a dE/d ln V of 2.57 eV and the stretched side 3.00, and neither counts as a result."]}, "run_times": {"this_property": ["r²SCAN relaxation in a fixed cell, 9 runs (9 atoms, 450 k-points): from 8 s (1 step) to 18 s (7 steps) on 16 vCPUs (AMD EPYC), summing to 2.1 min.", "r²SCAN single point with band energies, 3 runs (9 atoms, 100 k-points): from 10 s (bands at 81 k-points) to 11 s (bands at 85 k-points) on 4 vCPUs (AMD EPYC), summing to 32 s.", "Together these used 37 vCPU-minutes."]}}